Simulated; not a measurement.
{"formula": "BiSbO4", "space_group": "C2/c", "property": "the electronic and static permittivities, Born charges and optical vibrations at Γ", "method": {"name": "the dielectric response, starting from the crystal as relaxed in revPBE+D3", "program": "our DFT code", "run_in": "revPBE+D3", "as_run": ["Our DFT code calculated the response to a field and the vibrations at Γ by perturbation theory in revPBE+D3, for the relaxed crystal. The k-mesh may be coarse for the vibrations. It wasn't refined further, since a small error in their forces would change the static permittivity by under 4%."], "by_quantity": ["birefringence: revPBE+D3, of the electrons alone, at long wavelengths; in size", "refractive index: revPBE+D3, of the electrons alone, at long wavelengths"], "in_general": "Perturbation theory gives the electronic permittivity and, except in most magnets, the Born charges. Where it can't take the ground state's functional, another stands in. Harmonic vibrations give the ions' part. Against measurements, r²SCAN's electronic permittivity was typically 5% off (HSE06's 2%), at worst 31% high or 66% low, and the top frequency 3%. Across 120 crystals, r²SCAN's static permittivity was typically 4% off below 20, and 21% above. Our DFT code gives the electrons' response and force constants. A repeat uses VASP. Our own scripts take slopes where runs give only forces or Berry phases, impose symmetry and sum rules, find the modes, and apply Gonze and Lee's formulas."}, "notes": ["Our DFT code calculated the response to a field and the vibrations at Γ by perturbation theory in revPBE+D3, for the relaxed crystal. The k-mesh may be coarse for the vibrations. It wasn't refined further, since a small error in their forces would change the static permittivity by under 4%."], "values": {"electronic_permittivity": 5.62, "static_permittivity": 23.5, "refractive_index": 2.371, "birefringence": 0.117, "lowest_optical_vibration_at_Γ_in_cm⁻¹": 54, "highest_vibration_at_Γ_without_the_longitudinal_shift_in_cm⁻¹": 727, "highest_vibration_at_Γ_with_the_longitudinal_shift_in_cm⁻¹": 727}, "structure": {"cell": {"a": 12.061, "b": 4.952, "c": 5.491, "beta": 106.36}, "sites": [["Bi", "4e", 0, 0.246, 0.25], ["Sb", "4c", 0.25, 0.25, 0], ["O", "8f", 0.0952, 0.0949, 0.9627], ["O", "8f", 0.1847, 0.445, 0.6657]], "relaxed_in": "revPBE+D3", "starting_structure": "a measured one from the Crystallography Open Database"}, "notes_on_the_results": {"notes": ["Electronic permittivity ε∞, with the ions held: 5.36 along b, and from 5.58 to 5.92 in the plane of a and c, with a mean of 5.62. Well below the gap and above the vibrations, the mean gives a refractive index of 2.371, and the birefringence is 0.117.", "Born charges in e, as means over directions: Bi +4.58, Sb +5.28 (principal values +4.56, +5.55 and +5.74), O1 −2.52 (principal values −3.39, −2.83 and −1.33), O2 −2.41 (principal values −3.18, −2.26 and −1.80).", "Static permittivity, with the ions free and the cell held: 17.2 along b, and from 24.0 to 29.2 in the plane of a and c, with a mean of 23.5. Of the 17.8 that the ions add to the mean, 4.10 comes from the vibration at 149 cm⁻¹ (kinetic energy 45% O, 36% Bi and 19% Sb), 3.46 from that at 72 cm⁻¹ (44% Bi, 38% Sb and 18% O) and 2.59 from that at 236 cm⁻¹ (82% O and 18% Sb). The polar vibrations' mean frequency, weighted by what each adds and taken over inverse squares, is 131 cm⁻¹.", "Optical vibrations at Γ, without the longitudinal shift, run from 54 to 727 cm⁻¹, and number 33. The lowest one's kinetic energy is 99% Bi, and the highest one's 100% O. With the field that a long polar wave brings, the polar vibrations reach 713 cm⁻¹ at most, so the highest frequency is still the 727 of one that isn't polar."]}, "run_times": {"this_calculation": ["Our DFT code, revPBE+D3 DFPT Γ-point phonons, permittivity and Born charges with their ground state (12 atoms, 100 k-points, 100-point k-mesh for the density and further k-points of its own for the field's response): 15 s on 16 vCPUs (AMD EPYC)."]}}